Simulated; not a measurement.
{"material": "amorphous Zn₅₅In₂₄Ga₂₁ oxide", "nominal_atomic_percent": {"Ga": 9.44, "In": 10.79, "O": 55.06, "Zn": 24.72}, "how_its_cells_were_made": "The learned potential PET-MAD-S 1.6 cooled 6 melts of about 99 atoms (starting temperature 2800 to 3500 K) at 62 to 77 K/ps, with its pressure corrected to DFT's, to 45% of their starting temperature, and then to 300 K in a few ps. VASP, in r²SCAN+rVV10 without spin, then relaxed each glass's atoms and volume at 0 K. Springs kept the hot anions from pairing. So fast a quench leaves more disorder than a real glass has, and the composition may really crystallise or unmix.", "cell": "Number 2 of 6. One cell's values scatter about the glass's.", "atoms_in_the_cell": {"Ga": 10, "In": 10, "O": 54, "Zn": 24}, "structure": {"method": "A learned potential's quench, last relaxed in r²SCAN+rVV10 by our DFT code.", "cubic_cell_side_angstrom": 10.747, "positions_angstrom": {"Ga": [[0.73, 9.83, 2.76], [2.66, 5.32, 9.0], [9.63, 8.93, 9.44], [2.05, 1.89, 1.49], [6.22, 8.35, 1.49], [9.49, 7.88, 1.43], [5.34, 9.7, 4.16], [8.65, 3.55, 8.94], [0.79, 6.86, 3.27], [3.07, 5.9, 1.26]], "In": [[2.85, 1.37, 4.41], [4.93, 3.24, 10.57], [7.74, 5.09, 6.31], [4.87, 7.3, 7.04], [7.53, 0.25, 10.4], [9.88, 2.04, 4.29], [10.56, 4.26, 1.08], [4.32, 4.0, 6.69], [6.68, 1.88, 5.2], [4.56, 10.35, 7.33]], "O": [[0.86, 1.78, 8.45], [1.67, 0.59, 2.72], [3.31, 7.56, 0.48], [9.99, 10.67, 3.59], [4.51, 2.73, 4.93], [9.68, 6.85, 3.01], [6.17, 6.93, 0.4], [1.49, 8.5, 3.82], [1.26, 5.76, 1.78], [0.98, 2.5, 5.27], [2.88, 0.18, 6.1], [0.5, 2.33, 0.63], [5.76, 9.99, 0.77], [9.14, 7.3, 10.5], [7.99, 8.73, 2.13], [6.45, 3.51, 6.69], [8.2, 8.82, 5.46], [0.74, 9.31, 9.24], [6.72, 0.19, 3.92], [2.16, 4.49, 7.33], [6.24, 0.79, 6.98], [5.13, 8.75, 8.58], [4.21, 2.96, 8.5], [8.1, 9.67, 8.57], [4.2, 5.51, 2.63], [6.99, 4.09, 9.65], [0.43, 8.61, 1.42], [7.33, 5.88, 4.38], [4.34, 5.78, 5.58], [9.35, 4.11, 7.25], [3.2, 4.56, 10.67], [8.43, 4.67, 1.42], [6.88, 6.64, 7.29], [8.83, 1.13, 5.84], [4.85, 8.98, 5.73], [1.34, 6.53, 9.34], [2.61, 7.74, 6.82], [10.01, 4.4, 9.84], [8.67, 1.71, 9.06], [4.33, 5.91, 8.54], [4.22, 0.14, 3.31], [5.85, 1.34, 9.87], [0.5, 9.65, 6.44], [9.76, 7.56, 7.95], [5.7, 8.11, 3.25], [1.08, 5.74, 4.67], [3.17, 0.03, 8.83], [2.59, 3.01, 2.89], [7.94, 3.02, 3.95], [5.55, 2.89, 1.8], [3.37, 1.65, 0.27], [10.34, 3.75, 3.13], [9.48, 10.33, 10.74], [7.66, 1.19, 1.53]], "Zn": [[4.39, 10.69, 10.32], [4.76, 7.39, 9.88], [8.26, 10.59, 2.75], [1.65, 8.19, 10.53], [5.31, 6.33, 3.96], [7.53, 5.68, 10.73], [8.21, 0.51, 7.5], [10.18, 6.1, 9.08], [7.99, 7.71, 4.0], [6.14, 2.32, 8.24], [1.34, 4.02, 3.97], [2.67, 1.93, 9.13], [5.63, 0.89, 2.14], [0.9, 8.03, 7.66], [10.44, 1.17, 10.0], [7.52, 3.04, 1.94], [2.31, 6.05, 6.02], [7.97, 8.17, 7.25], [4.42, 3.69, 3.17], [8.73, 4.96, 3.36], [1.41, 0.02, 7.72], [0.54, 3.22, 7.09], [2.24, 9.14, 5.49], [9.66, 10.0, 5.49]]}}, "density": {"method": "The volume that VASP's r²SCAN+rVV10 gave after the learned potential's quench.", "known_error": "It was 4% from the measured density (root mean square) in 45 oxide glasses and dense films.", "g_per_cm3": 5.72}, "thermal_conductivity": {"method": "Calculated by the harmonic theory of Allen and Feldman, in r²SCAN+rVV10 without spin, by our plane-wave PAW DFT code. That relaxed the cell's atoms again at its volume, to 0.003 eV/Å, and found its force constants by perturbation theory, at 500 eV and Γ. They were interpolated to 4×4×4 wavevectors, with the long-ranged forces of the Born charges. A mode's diffusivity sums its couplings to the others by the heat flux, and we gave that sum's delta function a Gaussian's standard deviation of 0.97 meV, which is four spacings of the lower half of the modes. The modes have Bose–Einstein statistics, and the structure is frozen at every temperature. Anharmonicity, the long free paths of sound waves, any electrons' heat and a film's interfaces are left out.", "known_error": "It usually reads low, and it failed its check on films. For about 55 bulk oxide glasses at room temperature, it gave a median 0.8 of the measured value, and 0.65 to 1.1 for eight in ten. About a quarter of those were measured as diffusivities, which we multiplied by our own heat capacities. For 19 oxide and nitride films the median was 0.8 too, but that range was 0.5 to 1.6, and it predicted the changes between one laboratory's films no better than assuming none. In–Zn and In–Ga–Zn oxides read 0.45 to 0.75, and no oxide of Hf or Zr could be checked. Other temperatures are nearly unchecked, and the cold values can be much lower still, as Si₃N₄'s was at 100 K.", "at_300_k_w_per_m_k": 0.737, "along_x_y_and_z_at_300_k_w_per_m_k": [0.721, 0.751, 0.738], "by_temperature_w_per_m_k": {"100 K": 0.446, "150 K": 0.567, "200 K": 0.647, "250 K": 0.7, "300 K": 0.737, "400 K": 0.781, "500 K": 0.804, "600 K": 0.818}}, "dielectric_response": {"method": "Perturbation theory in r²SCAN+rVV10 by our DFT code, on a shifted 2×2×2 mesh, with the ions' part from the harmonic modes at Γ. One soft mode can dominate that part in a cell.", "known_error": "These weren't themselves checked against measurements. In 356 oxide cells both constants were a median 2% above those of a method in VASP, whose static constant erred by about 25% against measured oxides. That one was 1.6 to 1.8 times too high for five of nine films with much La or Zr, and only 0.4 to 0.6 of the four highest measured constants, those of Nb₂O₅, SrTa₂O₆, LaLuO₃ and a bismuth borate.", "electronic_dielectric_constant": 4.13, "static_dielectric_constant": 12.4, "mean_born_charges_e": {"Ga": 2.82, "In": 3.17, "O": -2.04, "Zn": 2.1}}, "run_times": ["r²SCAN+rVV10 relaxation, perturbation theory with a field and Allen–Feldman sums in our DFT code (98 atoms): 695 s on 16 vCPUs (AMD EPYC)."]}